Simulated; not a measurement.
{"title": "A matched pair for the selective deposition of Ru: Ru(cymene)(chd), with aniline as the inhibitor, on Cu(111) and on SiOCH", "precursor": "Ru(cymene)(chd) [(1,3-cyclohexadiene)(p-cymene)ruthenium]", "inhibitor": "aniline", "co-reactant": "H₂ [hydrogen]", "series": ["Selective deposition: each precursor, after aniline, on two surfaces. The first is bare Cu(111), and the second is methylated amorphous SiO₂ (a model of SiOCH), with 2.8 Si–CH₃ and 1.4 OH per nm²", "Selective deposition: Ru(cymene)(chd) [(1,3-cyclohexadiene)(p-cymene)ruthenium], after each inhibitor, on two surfaces. The first is bare Cu(111), and the second is methylated amorphous SiO₂ (a model of SiOCH), with 2.8 Si–CH₃ and 1.4 OH per nm²"], "method": "Plane-wave PAW DFT, on periodic slabs. Learned potentials quenched any glass and proposed the poses and paths, and r²SCAN+rVV10 refined the lowest, so it gives the structures, bond lengths and charges. The other functionals' energies are single points on those structures, with hybrids only where the slab has a gap. A lower pose or path may exist, and only a few sorts of first reaction were searched. On a layer those were up to three sorts at what is left of the surface, and one attack on the inhibitor.", "known_errors": "Such calculations failed our test of whether they predict a measured selectivity. A kinetic rule, which we fixed beforehand, turned their energies into a call of growth on one surface, on the other, or with no selectivity. It was right for 22 of 50 published cases (44%), where always saying “no selectivity” is right for 25. Of the 25 selective cases it got 6 and had 3 backwards, and it called 9 of the other 25 selective. Where all the functionals agreed it was right for 19 of 38. On 24 further cases it got 11, as does that same guess. This tests the slabs, the energies and that rule together, and says nothing of any one energy's accuracy. The simpler comparisons of rates that are given here weren't tested themselves, and neither they nor the methods' agreement should be read as a forecast of whether or where a film grows. Each surface is one small, ideal patch, which is taken to stay as it is. A rate is that of the most reactive site that was found, however scarce, so a face with few such sites can seem as reactive as one with many. Steps, grain boundaries, dirt, later reactions, the precursor's decomposition in the gas and the growth of nuclei are left out, so a ratio of first steps' rates isn't a film's selectivity. This method's transition states missed our check against measurements: r²SCAN+rVV10 put 18 of 19, mostly of small molecules on silicon and metals, lower against the gas than experiments do, and was off by 0.38 eV on average (76% of their mean size, or 3.7 decades in a rate at 250 °C), and rev-vdW-DF2 by 0.30 eV (59%). A second check judged r²SCAN+rVV10's mean errors by pass marks that we fixed beforehand. Its measurements are mostly of small molecules, and its desorptions mostly of weakly bound ones, near 200 K. The 55 free-energy barriers to desorption from metals were 22% off, mostly too high, which passes, but is no better than guessing one value for all (rev-vdW-DF2 was 30% off, mostly too low, and misses). Without Au and Ag r²SCAN+rVV10's error is 32%, which would miss. The 31 on bare oxides and graphite were 18% off, which passes (rev-vdW-DF2 was 29% off, and misses). The 20 prefactors of desorption were 1.5 decades off, mostly too high, which only just passes, but is no better than guessing one value for all. The 16 free-energy barriers to a first reaction on metals were 26% off, mostly too low, which misses (rev-vdW-DF2 was 26% off, mostly too low, and misses). The 14 free-energy barriers to a layer's decomposition on metals were 51% off, mostly too high, which misses, and is no better than guessing one value for all (rev-vdW-DF2 was 50% off, and misses). The worst was four times too high, in a perfect layer that left its fragments no free site, and 3 more layers gave no value. The 10 chances that a precursor reacts at a collision were 4.2 decades off, too high in 8, which misses, and is no better than guessing one value for all (rev-vdW-DF2 was 4.0 decades off, too high in 8, and misses). About half of those references are our estimates from the dose that saturates a face, whereas the calculation is for its best site. The 12 chances that H₂ or CH₄ reacts at a collision with a metal were 1.6 decades off, too high in 12, which passes (rev-vdW-DF2 was 1.0 decades off, too high in 10, and passes). The 43 full layers' densities were 27% off, which misses. On metals the outcome was right for 42 of 43 molecules that react on heating, and 18 of 27 that leave whole, which misses. Another 5 of its slowest cases hadn't ended. No rate was checked for a precursor of Mo, Ru or Hf, on a native oxide, or for any precursor on a layer. The SiOCH slab may not be in its lowest form. ", "definitions": "Energies are electronic ones, in eV, with no zero-point term. A binding energy, a top and a reaction energy count from the surface and the molecule apart, and are negative where they lie lower. A reaction's top is its highest saddle, or what stands in for one, and its products may lie higher still. Its barrier is that top above the whole molecule's bound state, as it's given. No barrier was searched between that state and the gas or a path's start, so the desorption barrier is taken as the binding's size. A reaction's values are those of the site where its path was followed, and its product may lie lower at another. A table of the fastest reaction's rates takes each method's own fastest at each temperature. But on a layer each reaction's way in from the gas was followed too, and gives the top where it's the harder step. A layer's loss counts from the intact layer, with any co-reactant apart. It's that of one of the better-held molecules, so a weaker one may go sooner, and the last ones later. A method that has no value for it is given r²SCAN+rVV10's in the fates. Those and the uptakes are a freshly dosed layer's, before any co-reactant. A star marks what is bound to the surface, and ·H a molecule or ligand that has taken up a hydrogen.", "rates": {"about": "Rates are by transition-state theory, from each named method's energies on r²SCAN+rVV10's structures, with a value for each temperature. The spread is the range of the methods' logarithms. rev-vdW-DF2 and optB88-vdW are close kin, so their agreement shows little. Gases are ideal, with their translation, rigid rotation, symmetry number and spin. Calculated vibrations are r²SCAN+rVV10's harmonic ones, of the whole molecule and of the surface's light atoms that it engages. A small imaginary one counts as real, and any under 50 cm⁻¹ is raised to that. Estimated vibrations come from a rule of ours, which turns a gas's rigid motions into soft vibrations and is fitted to calculated ones, so their prefactors are only typical ones. On 919 calculated states, most of them outside that fit, it misses the free energy's thermal part by 12% on average (about 13-fold in a rate at 280 °C), and by far more with bulky ligands, so it's shifted to match a like calculated state where there is one. For a bulky precursor that is bonded or reacting on an insulator's layer, that shift instead comes from fits of ours to how tightly its structure is held, made on about 4,000 calculated states. With each face left out in turn, they miss those states' thermal part by 5% on average (about threefold in a rate at 250 °C). They're less sure in the most crowded states, and at a top that is no saddle. On a conductor's layer the same fits are used, and are less sure, since they were made on insulators. They're corrected there by half of their mean miss on the clean face, for that precursor or else for others. Every site is taken to cover 0.2 nm², to match the calculated one, to ignore its neighbours and to trap each molecule that strikes it while it's empty. Desorption follows from that by detailed balance. “At once” marks a constant over kT/h, about 10¹³ s⁻¹, where this theory fails and no spread is given. A reaction's rate is how fast an unreacted site is converted for good, if that were its only reaction. A product can fall back until its by-product leaves, or until a further step uses it up, which is assumed to take a second. Only the time that a site spends unreacted is counted, so a rate can exceed that step's. A layer's group that leaves as a molecule counts as lost only once it's in the gas. An H atom that splits off an arriving molecule on a metal is assumed not to return. The rate includes the wait for a molecule, so it can't exceed the collisions, and methods that all reach that limit may still differ on the barrier. Tunnelling, other conformers and a weakly bound molecule's free gliding are left out, so the spread isn't the whole error. These are single steps on an ideal face, and not rates of growth.", "celsius": [150, 250, 350], "pressures_Pa": {"precursor": 10, "inhibitor": 100, "co-reactant": 100}}, "surfaces": {"Cu(111)": {"is": "bare Cu(111)", "work_function_eV": {"r²SCAN+rVV10": 4.94}}, "SiOCH": {"is": "methylated amorphous SiO₂ (a model of SiOCH), with 2.8 Si–CH₃ and 1.4 OH per nm²", "note": "This is one patch of 1.5 nm² of one glass, whose sites differ from each other and from other patches'. It has strained small rings, and hollows about 5 Å deep. Its methyls are all on top, where a real low-k film also has them inside, and often pores.", "slab's_band_edges_from_the_vacuum_eV": {"r²SCAN+rVV10": {"highest_filled": -7.73, "lowest_empty": -1.43}, "HSE06-D3(BJ)": {"highest_filled": -8.57, "lowest_empty": -1.24}}}}, "precursor_on_the_clean_surfaces": {"Cu(111)": {"doubts": ["Some of these results are doubtful; see the notes after them."], "whole_molecule": {"held_by": "no bond or hydrogen bond, going by distances", "shortest_distances_Å": {"its H to the face's Cu": 1.97}, "bader_charge_of_the_bound_molecule_e": 0.03, "binding_energy_eV": {"r²SCAN+rVV10": -1.25, "rev-vdW-DF2": -0.93, "optB88-vdW": -1.14, "spread": "0.32 eV (26%)"}, "vibrations": "calculated", "desorption": {"log10_prefactor_per_second_at_250_C": 17.8, "log10_rate_constant_per_second": {"r²SCAN+rVV10": [3.5, 6.3, 8.1], "rev-vdW-DF2": [7.3, 9.4, 10.7], "optB88-vdW": [4.9, 7.4, 9.0], "spread": [3.8, 3.1, 2.6]}}}, "fastest_reaction_by_r²SCAN+rVV10_at_250_C": {"equation": "Ru(cymene)(chd) → C₁₆H₂₁Ru* + H*, by C–H scission", "doubts": ["Some of these results are doubtful; see the notes after them."], "sort": "scission of one of its C–H bonds", "lengths_at_its_top_Å": {"C–H, parting": 1.81}, "bader_charge_of_the_gas's_atoms_at_its_end_e": -0.47, "reaction_energy_eV": {"r²SCAN+rVV10": -1.39, "rev-vdW-DF2": -0.81, "optB88-vdW": -0.94, "spread": "0.58 eV (42%)"}, "vibrations": "calculated and estimated", "log10_prefactor_per_second_at_250_C": 13.3, "notes_on_the_results": {"doubts": ["By r²SCAN+rVV10 at 250 °C its H could return within a second, so its rate holds only if that H is carried off.", "Its reaction energy is that of a lower form of the product, to which no way was calculated."]}}, "other_reactions": [{"equation": "Ru(cymene)(chd) → Ru(chd)* + cymene*", "doubts": ["Some of these results are doubtful; see the notes after them."], "r²SCAN+rVV10": {"reaction_energy_eV": -1.54}, "notes_on_the_results": {"doubts": ["At 250 °C its product mostly falls back.", "Its reaction energy is that of a lower form of the product, to which no way was calculated."]}}], "notes_on_the_results": {"doubts": ["The lowest pose, at -1.26 eV in r²SCAN+rVV10, has one of the molecule's own bonds open. It isn't taken as the bound molecule, as a reaction's path opens such a bond on its way. That can be easy, and a molecule that settles in that pose is held more firmly, and may face higher barriers, than is given."]}}, "SiOCH": {"cell": "1.45 nm², 109 atoms before the gas, 1×1 k-points and 540 eV", "doubts": ["Some of these results are doubtful; see the notes after them."], "whole_molecule": {"held_by": "no bond or hydrogen bond, going by distances", "shortest_distances_Å": {"its Ru to the face's H": 2.81}, "bader_charge_of_the_bound_molecule_e": 0.04, "binding_energy_eV": {"r²SCAN+rVV10": -0.93, "rev-vdW-DF2": -0.79, "optB88-vdW": -1.23, "HSE06-D3(BJ)": -1.02, "ωB97M-V": -1.08, "spread": "0.44 eV (47%)"}, "vibrations": "calculated", "desorption": {"log10_prefactor_per_second_at_250_C": 19.1, "log10_rate_constant_per_second": {"r²SCAN+rVV10": [9.4, 11.3, 12.5], "rev-vdW-DF2": [11.0, 12.6, "at once"], "optB88-vdW": [5.9, 8.4, 10.1], "HSE06-D3(BJ)": [8.3, 10.4, 11.8], "ωB97M-V": [7.6, 9.8, 11.3], "spread": [5.1, 4.2, null]}}}, "fastest_reaction_by_r²SCAN+rVV10_at_250_C": {"equation": "O–H* + Ru(cymene)(chd) → O–Ru(cymene)(chd·H)*", "doubts": ["Some of these results are doubtful; see the notes after them."], "sort": "addition of the face's O–H to its chd ligand and its Ru", "lengths_at_its_top_Å": {"O–H, parting": 1.87, "H–C, forming": 1.14, "Ru–O, forming": 2.92}, "bader_charge_of_the_gas's_atoms_at_its_end_e": 0.72, "reaction_energy_eV": {"r²SCAN+rVV10": -0.7, "rev-vdW-DF2": -0.5, "optB88-vdW": -0.96, "HSE06-D3(BJ)": -0.65, "ωB97M-V": -0.8, "spread": "0.46 eV (66%)"}, "vibrations": "calculated", "log10_prefactor_per_second_at_250_C": 12.0, "notes_on_the_results": {"doubts": ["By r²SCAN+rVV10 at 250 °C its product mostly falls back, so its rate rests on the assumed further step, and would be higher if that is quicker."]}}, "other_reactions": [{"equation": "O–H* + Ru(cymene)(chd) → O–Ru(chd)(cymene·H)*", "r²SCAN+rVV10": {"reaction_energy_eV": -0.23}, "notes_on_the_results": {"doubts": ["At 250 °C its product mostly falls back.", "A path with a saddle 0.11 eV lower was passed over, for its poorer product or its other stages."]}}, {"equation": "Ru(cymene)(chd) → Ru(cymene)* + chd", "doubts": ["Some of these results are doubtful; see the notes after them."], "r²SCAN+rVV10": {"reaction_energy_with_the_by_product_in_the_gas_eV": 3.01}, "notes_on_the_results": {"doubts": ["Its saddle is that of one stage of the reaction, and wasn't joined to the reactants and the product, so a higher one may lie on the way."]}}], "notes_on_the_results": {"doubts": ["D3's coefficients for Ru switch near these structures, by a step of about 0.13 eV for each such atom, so HSE06-D3(BJ)'s values are less sure."]}}}, "inhibitor_on_the_clean_surfaces": {"Cu(111)": {"cell": "0.88 nm², 64 atoms before the gas, 4×4 k-points and 510 eV", "whole_molecule": {"held_by": "1 bond between its N and the face's Cu", "shortest_distances_Å": {"its N to the face's Cu": 2.21}, "bader_charge_of_the_bound_molecule_e": 0.06, "binding_energy_eV": {"r²SCAN+rVV10": -1.18, "rev-vdW-DF2": -0.86, "optB88-vdW": -0.96, "spread": "0.32 eV (27%)"}, "vibrations": "calculated", "desorption": {"log10_prefactor_per_second_at_250_C": 17.2, "log10_rate_constant_per_second": {"r²SCAN+rVV10": [4.3, 6.8, 8.4], "rev-vdW-DF2": [8.1, 9.8, 11.0], "optB88-vdW": [6.9, 8.9, 10.2], "spread": [3.8, 3.0, 2.6]}}}, "fastest_reaction_by_r²SCAN+rVV10_at_250_C": {"equation": "aniline → NHPh* + H*, by N–H scission", "doubts": ["Some of these results are doubtful; see the notes after them."], "sort": "scission of its N–H bond", "lengths_at_its_top_Å": {"N–H, parting": 1.62}, "bader_charge_of_the_gas's_atoms_at_its_end_e": -0.78, "vibrations": "calculated", "log10_prefactor_per_second_at_250_C": 12.5, "notes_on_the_results": {"doubts": ["By r²SCAN+rVV10 at 250 °C its H could return within a second, so its rate holds only if that H is carried off.", "Its reaction energy is that of a lower form of the product, to which no way was calculated."]}}, "other_reactions": [{"equation": "aniline → C₆H₆N* + H*, by C–H scission"}]}, "SiOCH": {"cell": "1.45 nm², 109 atoms before the gas, 1×1 k-points and 540 eV", "whole_molecule": {"held_by": "1 hydrogen bond between its N and the face's H and 1 hydrogen bond between its H and the face's O", "shortest_distances_Å": {"its N to the face's H": 1.87, "its H to the face's O": 2.24}, "bader_charge_of_the_bound_molecule_e": 0.06, "binding_energy_eV": {"r²SCAN+rVV10": -0.93, "rev-vdW-DF2": -0.91, "optB88-vdW": -1.13, "HSE06-D3(BJ)": -1.05, "ωB97M-V": -0.98, "spread": "0.22 eV (24%)"}, "vibrations": "calculated", "desorption": {"log10_prefactor_per_second_at_250_C": 17.6, "log10_rate_constant_per_second": {"r²SCAN+rVV10": [7.8, 9.7, 10.9], "rev-vdW-DF2": [8.1, 9.9, 11.1], "optB88-vdW": [5.4, 7.8, 9.3], "HSE06-D3(BJ)": [6.3, 8.5, 9.9], "ωB97M-V": [7.2, 9.2, 10.5], "spread": [2.7, 2.1, 1.8]}}}, "fastest_reaction_by_r²SCAN+rVV10_at_250_C": {"equation": "aniline → NHPh* + H*, by N–H scission, opening one of the face's Si–O bonds", "doubts": ["Some of these results are doubtful; see the notes after them."], "sort": "scission of its N–H bond", "lengths_at_its_top_Å": {"N–H, parting": 1.48, "O–Si, parting": 1.95, "H–O, forming": 1.08, "N–Si, forming": 1.84}, "bader_charge_of_the_gas's_atoms_at_its_end_e": -0.11, "vibrations": "calculated", "log10_prefactor_per_second_at_250_C": 12.2, "notes_on_the_results": {"doubts": ["By r²SCAN+rVV10 at 250 °C its product mostly falls back, so its rate rests on the assumed further step, and would be higher if that is quicker."]}}, "other_reactions": [{"equation": "OH* + aniline → NHPh* + H₂O", "r²SCAN+rVV10": {"reaction_energy_with_the_by_product_in_the_gas_eV": 0.24}}]}}, "inhibitor_layers": {"Cu(111)": {"form": "a layer of C₆H₆N from aniline, held by N–Cu bonds (aniline → C₆H₆N* + ½ H₂)", "height_Å": 6.4, "bonds_to_the_face": {"N–Cu": {"for_each_molecule": 2.0, "mean_Å": 2.04}}, "share_of_the_face_hidden_from_above": 1.0, "widest_opening_from_above_Å": 0.1, "widest_opening_with_one_missing_Å": 1.8, "energy_of_adding_the_first_eV": {"r²SCAN+rVV10": -0.46, "rev-vdW-DF2": -0.1, "optB88-vdW": -0.18, "spread": "0.36 eV (78%)"}, "notes_on_the_results": {"doubts": ["At 200 °C, with the inhibitor at 100 Pa and what it gives off at 0.1 Pa, this layer's free energy is about 1.2 eV a cell above that of the clean face, by r²SCAN+rVV10 and a lone molecule's thermal terms. So it would fill only with more of the inhibitor, or less of that gas."]}}, "SiOCH": {"form": "a layer of C₆H₆N and H from aniline, held by N–Si bonds, in which each molecule has opened one of the face's own bonds (aniline → C₆H₆N* + H*)", "doubts": ["Some of these results are doubtful; see the notes after them."], "height_Å": 5.3, "bonds_to_the_face": {"N–Si": {"for_each_molecule": 1.0, "mean_Å": 1.73}}, "hydrogen_bonds": {"the face's O–H to its N": {"for_each_molecule": 0.2, "mean_Å": 1.81}}, "share_of_the_face_hidden_from_above": 0.88, "widest_opening_from_above_Å": 2.2, "widest_opening_with_one_missing_Å": 3.1, "face's_protons_left_in_the_cell": {"O–H": 8}, "energy_of_adding_the_first_eV": {"r²SCAN+rVV10": -0.95, "rev-vdW-DF2": -0.88, "optB88-vdW": -1.04, "HSE06-D3(BJ)": -1.04, "ωB97M-V": -0.98, "spread": "0.16 eV (17%)"}, "notes_on_the_results": {"doubts": ["By r²SCAN+rVV10 this form wouldn't be taken up in 100 s at 100 Pa and then stay for a second, between 100 and 300 °C, so the layer may not form.", "Its first molecule's energy is -0.95 eV in r²SCAN+rVV10, where the separate calculation of its reactions on the clean face gave -0.54, at another site or in another pose or cell.", "The layer with a hole lies 0.5 eV above the best packing of as many molecules, and one of its face's atoms is 3.3 Å from its place on the clean face. So the hole may be more reactive than a site that was never filled."]}}}, "precursor_on_a_full_layer": {"Cu(111)": {"note": "These take the layer as given, though r²SCAN+rVV10 doesn't show it to stay at 350 °C.", "not_searched": ["No attack on the inhibitor was searched, since none of the usual sorts suits it and this precursor."], "whole_molecule": {"held_by": "no bond or hydrogen bond, going by distances", "shortest_distances_Å": {"its H to an inhibitor's H": 2.15}, "height_of_its_Ru_above_the_undisturbed_layer's_highest_heavy_atom_Å": 4.0, "bader_charge_of_the_bound_molecule_e": 0.0, "binding_energy_eV": {"r²SCAN+rVV10": -0.7, "rev-vdW-DF2": -0.63, "optB88-vdW": -0.92, "spread": "0.29 eV (41%)"}, "vibrations": "estimated", "desorption": {"log10_rate_constant_per_second": {"r²SCAN+rVV10": [11.9, "at once", "at once"], "rev-vdW-DF2": [12.7, "at once", "at once"], "optB88-vdW": [9.3, 11.2, 12.4], "spread": [3.4, null, null]}}}}, "SiOCH": "It wasn't calculated, since this layer isn't shown to stay at any of these temperatures, by any of the methods."}, "precursor_on_a_layer_with_one_molecule_missing": {"Cu(111)": {"note": "These take the layer as given, though r²SCAN+rVV10 doesn't show it to stay at 350 °C.", "not_searched": ["No attack on the inhibitor was searched, since none of the usual sorts suits it and this precursor.", "The products of scission of its Ru–cymene bond didn't keep their bonds as DFT relaxed them."], "whole_molecule": {"held_by": "no bond or hydrogen bond, going by distances", "shortest_distances_Å": {"its H to an inhibitor's H": 2.12}, "height_of_its_Ru_above_the_undisturbed_layer's_highest_heavy_atom_Å": 3.4, "bader_charge_of_the_bound_molecule_e": 0.01, "binding_energy_eV": {"r²SCAN+rVV10": -0.74, "rev-vdW-DF2": -0.66, "optB88-vdW": -0.97, "spread": "0.31 eV (42%)"}, "vibrations": "estimated", "desorption": {"log10_prefactor_per_second_at_250_C": 18.9, "log10_rate_constant_per_second": {"r²SCAN+rVV10": [11.4, 12.9, "at once"], "rev-vdW-DF2": [12.4, "at once", "at once"], "optB88-vdW": [8.7, 10.7, 12.0], "spread": [3.7, null, null]}}}, "fastest_reaction_by_r²SCAN+rVV10_at_250_C": {"equation": "Ru(cymene)(chd) → C₁₆H₂₁Ru* + H*, by C–H scission", "doubts": ["Some of these results are doubtful; see the notes after them."], "sort": "scission of one of its C–H bonds", "lengths_at_its_top_Å": {"C–H, parting": 1.84}, "reaction_energy_eV": {"r²SCAN+rVV10": 1.55, "rev-vdW-DF2": 1.92, "optB88-vdW": 1.55, "spread": "0.37 eV (24%)"}, "vibrations": "estimated", "log10_prefactor_per_second_at_250_C": 11.3, "notes_on_the_results": {"doubts": ["By r²SCAN+rVV10 at 250 °C its H could return within a second, so its rate holds only if that H is carried off."]}}}, "SiOCH": "It wasn't calculated, since this layer isn't shown to stay at any of these temperatures, by any of the methods."}, "comparison": {"about": "These are calculated steps on ideal slabs, and no forecast of whether or where a film grows, even where the methods agree. A rule that we built on such steps called 22 of 50 published cases of selective deposition rightly (44%), where always saying “no selectivity” gets 25. What follows comes from the same states as the rates above. The precursor's uptake is how often an empty site gains it for at least a second. Where the bound molecule stays that long, every collision is assumed to count, less any that a calculated saddle before that state turns back. Otherwise it's the collisions times the chance of its likeliest reaction that leaves its central atom there. It has a range where a product can fall back or carry that atom off, or where the whole molecule, if it ignored its neighbours, would fill most sites but leaves within a second, as the further step that uses that state up takes a second or no time. Where r²SCAN+rVV10 has a by-product leave within that second, its calculated exit is the further step, and gives no range. By our own criterion the inhibitor stays where a lone molecule takes the layer's form within 100 s at 100 Pa, and then can't return to the gas within a second. A form that loses an H to a metal, or an acidic one to a bare metallic nitride's N or a metal's adsorbed O (whose hop to the metal is assumed), stays instead unless it's over 0.2 eV uphill in free energy, with that H adsorbed or gone as H₂ at 0.1 Pa, and always where we lack the H's energy. The layer is then taken to be complete, unless heat removes one of its molecules, or takes one over the top of a scission on a metal (other than a β hydrogen's), within a second, which may only thin it, and the precursor then has no rate. Nor has it where a form that wouldn't last crosses such a top, or loses one of two fragments other than H, sooner than it returns to the gas. Otherwise, where no form stays the surface is taken to be clean, though a few molecules may still break there, and where only another form does, whose layer wasn't calculated, the precursor has no rate. A layer is full by our own cut-off on what a further molecule gains, and a missing molecule's site is as it was before the inhibitor came. Further bonds, cross-links and reactions of a molecule's leftover ligands are left out, and only a few sorts of loss were searched. A form that has given off a by-product is assumed not to return, though on a hydroxylated oxide it might, by taking a neighbouring OH's proton.", "the_inhibitor's_fate": {"Cu(111)": {"note": "These leave out its decomposition, which has no calculated rate.", "r²SCAN+rVV10": ["stays but may not fill its layer", "stays only if its by-product can't return", "doesn't stay"], "rev-vdW-DF2": ["doesn't stay", "doesn't stay", "doesn't stay"], "optB88-vdW": ["doesn't stay", "doesn't stay", "doesn't stay"]}, "SiOCH": {"r²SCAN+rVV10": ["doesn't stay by the paths that were found", "doesn't stay by the paths that were found", "doesn't stay"], "rev-vdW-DF2": ["doesn't stay by the paths that were found", "doesn't stay by the paths that were found", "doesn't stay"], "optB88-vdW": ["doesn't stay by the paths that were found", "doesn't stay by the paths that were found", "doesn't stay"], "HSE06-D3(BJ)": ["doesn't stay by the paths that were found", "doesn't stay by the paths that were found", "doesn't stay"], "ωB97M-V": ["doesn't stay by the paths that were found", "doesn't stay by the paths that were found", "doesn't stay"]}}, "log10_of_the_precursor's_uptake_on_Cu(111)_over_that_on_SiOCH": {"without the inhibitor": {"r²SCAN+rVV10": ["8.3 to 13.7", "7.3 to 14.1", "6.6 to 14.4"], "rev-vdW-DF2": ["4.8 to 12.2", "2.9 to 12.7", "2.8 to 13.1"], "optB88-vdW": ["4.2 to 9.9", "2.0 to 11.1", "1.0 to 11.8"], "spread": [4.1, 5.3, 5.6]}}, "at_250_C": {"the inhibitor": "By r²SCAN+rVV10, on Cu(111) the inhibitor stays only if its by-product can't return, and on SiOCH it doesn't stay by the paths that were found. On Cu(111) the layer's form lasts only if the H that it loses is carried off. On Cu(111) the full layer's free energy is about 1.7 eV a cell above that of the clean face, with its by-product at 0.1 Pa, so it may not fill. On Cu(111) no rate is given for the layer's loss by heat or H₂. By rev-vdW-DF2 and optB88-vdW, on Cu(111) it doesn't stay.", "without the inhibitor": "By r²SCAN+rVV10, on Cu(111) the precursor is taken up by reacting (Ru(cymene)(chd) → C₁₆H₂₁Ru* + H*, by C–H scission), at about 10^3 s⁻¹. On Cu(111) that holds only if the H that it loses doesn't return. On SiOCH the precursor is taken up by reacting (O–H* + Ru(cymene)(chd) → O–Ru(cymene)(chd·H)*), at under 10^-10 s⁻¹, or at about 10^-4 s⁻¹ if that product, which can fall back, is used up at once. On SiOCH that reaction may have an easier way than the one that is given, so the rate may be too low. Its calculated uptake is at least tenfold faster on Cu(111) by all 3 methods."}}, "run_times": {"about": "Measured hours of all the calculations that this pair draws on, most of which other records share. A card is a GPU.", "programs": ["dft", "dft", "PET-MAD-S 1.6.0", "dft-python", "simple-dftd3 1.7"], "r²SCAN+rVV10": {"core_hours": 4557.52, "card_hours": 0.58}, "rev-vdW-DF2": {"core_hours": 231.11}, "optB88-vdW": {"core_hours": 228.87}, "HSE06-D3(BJ)": {"core_hours": 0.26, "card_hours": 0.13}, "ωB97M-V": {"core_hours": 0.64, "card_hours": 0.26}, "searches, and other runs": {"core_hours": 878.39, "card_hours": 0.34}}}